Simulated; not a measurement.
{"formula": "Tl2RuBr2Cl4", "space_group": "C2/m", "property": "magnetic ordering temperature, exchange couplings and magnons", "method": {"name": "r²SCAN+rVV10 fit to collinear orders' energies, with a classical Monte Carlo", "program": "The DFT code and UppASD 6.0.2", "known_error": "On insulators in our tests, it came within a quarter of the measured ordering temperature for 8 of 17, and was mostly too high."}, "notes": ["The couplings are from the energies of collinear orders, with the relaxed crystal held. 12 runs were made, in cells of up to 36 atoms. The k-meshes have 18 to 36 points.", "The Curie–Weiss temperature is much rougher than an ordering temperature, and can have the wrong sign where couplings compete.", "With the same couplings, quantum spins S would have mean-field and Curie–Weiss temperatures (S + 1)/S times as large as these classical ones.", "The values leave out spin–orbit coupling.", "The remaining notes are on the crystal's structure and ground state.", "Without a U, the gap in r²SCAN+rVV10 of a compound with moments on an open d shell can be several times too narrow.", "The magnetic orders were compared without spin–orbit coupling, which is strong on Ru, and can change which is lowest.", "r²SCAN+rVV10 can choose the wrong magnetic order, or give one to a crystal that really has none."], "caution": "Some of these results are doubtful; see the notes after them.", "values": {"neel_temperature_K": null}, "structure": {"cell": {"a": 9.701, "b": 10.256, "c": 6.812, "beta": 135.18}, "sites": [["Tl", "4h", 0, 0.2466, 0.5], ["Ru", "2a", 0, 0, 0], ["Br", "4g", 0, 0.2433, 0], ["Cl", "4i", 0.2086, 0, 0.48], ["Cl", "4i", 0.2671, 0, 0.0583]], "relaxed_in": "r²SCAN+rVV10", "starting_structure": "a calculated one from the Alexandria database"}, "ground_state": {"method": "r²SCAN+rVV10", "program": "dft", "energy_above_hull_meV_per_atom": 0, "magnetic_order": "antiferromagnetic"}, "notes_on_the_results": {"notes": ["The fit is too poor for any of the figures below to be given as a value. Such a misfit comes from couplings of more than two spins, from orbitals that are filled differently in different orders, or from longer couplings than could be fitted.", "They are fitted to E = −Σ J e·e over pairs of unit vectors, so a positive J favours parallel spins. There are 4 couplings, out to 7.1 Å, which take in those of longer bonds. Of the couplings, 1 is too small to tell from none, and taken as none. The fit misses the energies by 1.9 meV per spin, where those energies span 20 meV per spin. The spins are Ru 2.0 μB, by the orders' net moments.", "The chief couplings in meV, each with the first atom's number of such neighbours and how their spins lie: Ru–Ru −4.21 (2 at 6.81 Å, opposed), −1.77 (2 at 6.84 Å, opposed), −1.61 (4 at 7.03 Å, opposed).", "All of one atom's couplings add up to: Ru +18.4 meV. In such a sum each counts as positive where it favours this order. In the model, parallel spins lie 18 meV per spin above this order, with the structure held.", "In the model this order is stable against every small turn, so no spiral, canting or other order lies lower.", "In a classical Monte Carlo (UppASD) it orders at 53 K, against 71 K in mean field. The Curie–Weiss temperature is −71 K for these classical spins.", "Magnons, by UppASD's linear spin-wave theory without anisotropy: their band is 18 meV wide, and long waves travel at 14 km/s in the fastest direction and 8.5 in the slowest."]}, "run_times": {"this_property": ["r²SCAN+rVV10 single point, 12 runs (spin-polarised): from 8 s (18 atoms, 36 k-points) to 36 s (36 atoms, 3×3×3 k-mesh) on 16 vCPUs, summing to 4.2 min.", "UppASD, classical Heisenberg Monte Carlo temperature scan with the model's ground state and spin waves (2 spins and 8 couplings per cell, supercells of some thousands of spins): 18 s on 16 vCPUs (AMD EPYC).", "Together these used 72 vCPU-minutes."]}}